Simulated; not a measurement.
{"formula": "AlH5C6OCl2", "space_group": "P-1", "property": "relaxed structure and formation energy", "method": {"name": "r²SCAN+rVV10", "program": "dft", "known_error": "On molecular and organic crystals with hydrogen in our tests, none with a Hubbard U, it put 14 formation energies 0.1 eV per atom below their measured enthalpies, and made volumes 5% too small, on average. Its competing phases and elements may have used any of our builds. Put on one zero, their energies agreed within 0.13 meV per atom in nine of ten, but about one magnetic run in fifty ended in another state."}, "notes": ["The hull is built from a list of measured and predicted phases of these elements, in the same method. Most of those were relaxed by a learned potential and then loosely by DFT, which in a few left the potential's cell as it was.", "The formation energy leaves out zero-point energy, which matters with so much hydrogen.", "The cohesive energy is relative to free atoms, and not to free molecules.", "An organic compound can lie far above the hull and still keep, since its bonds change only over high barriers.", "A label such as H1 counts that element's sites, in the structure's order.", "The formation energy is relative to fcc Al, H₂ molecules, graphite, O₂ molecules and Cl₂ molecules.", "Our list of phases has no other structure of this formula, so none was compared.", "In a crystal of molecules, the gap in r²SCAN+rVV10 was typically 35 to 45% narrower than by G₀W₀ in our tests."], "values": {"formation_energy_eV_per_atom": -0.562, "energy_above_hull_meV_per_atom": 161, "cohesive_energy_eV_per_atom": 5.04, "band_gap_eV": 3.94, "gap_is_direct": false, "least_direct_gap_eV": 4.0, "density_g_per_cm3": 1.68, "volume_Å3_per_atom": 12.57, "magnetic_order": "none", "dimensions_of_bonding": 0, "is_polar": false, "nearest_neighbours_Å": {"H–C": 1.08, "C–C": 1.38, "C–O": 1.4, "Al–O": 1.82, "Al–Cl": 2.09}, "neighbours": {"Al": "2 O at 1.82 Å (81° apart) and 2 Cl at 2.09 Å [AlO₂Cl₂, with angles of 81, 113, 115 and 116°]", "H1, H2, H3, H4 and H5": "1 C at 1.08 to 1.09 Å", "C1, C3, C4, C5 and C6": "1 H at 1.08 to 1.09 Å and 2 C at 1.38 to 1.39 Å (C–C–C 119 to 120°)", "C2": "2 C at 1.38 Å and 1 O at 1.40 Å", "O": "1 C at 1.40 Å and 2 Al at 1.82 Å", "Cl1 and Cl2": "1 Al at 2.09 Å"}, "shortest_distances_of_other_pairs_Å": {"Al–Al": 2.77}, "lowest_mixture_of_other_formulas": [{"formula": "CH4", "space_group": "I-43m", "share_of_atoms": 0.333, "formation_energy_eV_per_atom": -0.258, "structure_is_from": "the Materials Project"}, {"formula": "C", "share_of_atoms": 0.333}, {"formula": "AlCl3", "space_group": "C2/m", "share_of_atoms": 0.156, "formation_energy_eV_per_atom": -1.856, "structure_is_from": "the Materials Project"}, {"formula": "AlCl3·6H2O", "space_group": "R-3c", "share_of_atoms": 0.122, "formation_energy_eV_per_atom": -1.316, "structure_is_from": "the Materials Project"}, {"formula": "Al2O3", "space_group": "R-3c", "share_of_atoms": 0.056, "formation_energy_eV_per_atom": -3.369, "structure_is_from": "the Materials Project"}], "energy_above_that_mixture_meV_per_atom": 161}, "measured": ["Measured at 120 K: a = 7.442 Å, b = 7.867 Å, c = 8.384 Å, α = 115.09°, β = 113.93° and γ = 94.14° (Inorganic Chemistry, 2009; COD 4302991). The relaxed volume is 2.9% smaller. In the measured cell, the relaxed fractional coordinates put every atom but H within 0.09 Å of its measured place, and every H within 0.21 Å. A measured place of H is often rough, above all where it was found with X-rays, which hardly see H and put it too near the atom that it is bonded to. One C atom's 2 nearest C in the measured crystal lie at a mean of 1.35 Å, and in the relaxed one the same atoms lie at a mean of 1.38 Å. Either the calculation or the measurement may be at fault, since published coordinates are often much less sure than the cell.", "Measured: volume 12.94 Å³/atom (120 K, diffraction)."], "structure": {"cell": {"a": 7.238, "b": 7.849, "c": 8.419, "alpha": 117.23, "beta": 111.87, "gamma": 94.24}, "sites": [["Al", "2i", 0.049, 0.3978, 0.1004], ["H", "2i", 0.0288, 1.0034, 0.2121], ["H", "2i", 0.1962, 0.3241, 0.5373], ["H", "2i", 0.3322, 0.7022, 0.5035], ["H", "2i", 0.4257, 0.3349, 0.8484], ["H", "2i", 0.4898, 0.022, 0.83], ["C", "2i", 0.1327, 0.0084, 0.3471], ["C", "2i", 0.1722, 0.8363, 0.3409], ["C", "2i", 0.2258, 0.1885, 0.531], ["C", "2i", 0.2999, 0.8381, 0.5119], ["C", "2i", 0.354, 0.1942, 0.705], ["C", "2i", 0.3899, 0.0189, 0.6951], ["O", "2i", 0.0802, 0.6545, 0.1557], ["Cl", "2i", 0.1563, 0.6875, 0.8097], ["Cl", "2i", 0.327, 0.3211, 0.1741]], "relaxed_in": "r²SCAN+rVV10", "before_relaxation": {"source": "a measured one from the Crystallography Open Database", "space_group": "P-1", "cell": {"a": 7.442, "b": 7.867, "c": 8.384, "alpha": 115.09, "beta": 113.93, "gamma": 94.14}, "sites": [["Al", "2i", 0.0485, 0.3993, 0.0993], ["H", "2i", 0.0424, 0.9996, 0.2256], ["H", "2i", 0.2019, 0.2996, 0.5328], ["H", "2i", 0.326, 0.7178, 0.5058], ["H", "2i", 0.4139, 0.3061, 0.826], ["H", "2i", 0.4751, 0.017, 0.8136], ["C", "2i", 0.133, 0.0028, 0.3464], ["C", "2i", 0.1719, 0.8349, 0.3415], ["C", "2i", 0.2271, 0.1821, 0.5305], ["C", "2i", 0.2978, 0.8349, 0.5095], ["C", "2i", 0.3515, 0.1866, 0.7013], ["C", "2i", 0.3873, 0.0148, 0.6926], ["O", "2i", 0.0782, 0.6519, 0.154], ["Cl", "2i", 0.1498, 0.6829, 0.8139], ["Cl", "2i", 0.3222, 0.3245, 0.1742]]}}, "notes_on_the_results": {"notes": ["DFT reaches this structure both by itself and after a learned potential has taken the relaxation's first steps. No distortion of lower symmetry was looked for, except any that an order of spins or orbitals brings, so the crystal may be unstable against one.", "Through its 2 O and 2 Cl, Al shares an edge with 1 Al. That count leaves out C.", "The strongest bonds, judged by their lengths, form separate Al₂H₁₀C₁₂O₂Cl₄ groups, and the shortest contact between those is H–H at 2.43 Å. Between atoms other than H it is C–C at 3.45 Å.", "No moments survive from a start with parallel spins.", "The band gap is indirect, from the zone-boundary point k = (0, 0.5, −0.5) to the zone-boundary point k = (0, 0.5, 0). The least direct gap lies at a point near k = (0, 0.33, −0.2). Here k is in the reciprocal axes of the conventional cell."]}, "run_times": {"relaxation_and_ground_state": ["The learned potential PET-MAD, first guess at the structure, which DFT may not use (30 atoms): 34 s on 4 vCPUs (AMD EPYC).", "r²SCAN+rVV10 single point, 2 runs (30 atoms, 3×3×3 k-mesh, spin-polarised): 10 to 11 s each on 16 vCPUs (AMD EPYC).", "r²SCAN+rVV10 relaxation, 5 runs (30 atoms): from 8 s (36 k-points, 2 steps) to 18 s (3×3×3 k-mesh, 12 steps) on 16 vCPUs (AMD EPYC), summing to 64 s.", "r²SCAN+rVV10 single point with band energies, 2 runs (30 atoms, 36 k-points): 12 s (bands at 125 k-points) and 12 s (bands at 68 k-points) on 16 vCPUs (AMD EPYC).", "Together these used 31 vCPU-minutes."]}}